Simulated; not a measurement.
{"formula": "SrAs2S4", "space_group": "P1", "property": "band gap under pressure", "method": {"name": "r²SCAN+rVV10, from cells of slightly less and more volume with the shape and atoms relaxed, at 0 K", "program": "dft", "known_error": "In our tests of r²SCAN on nine mostly stiff crystals without moments, the gap's dE/d ln V was on average 1.0 eV from the measured one and its dE/dP 7 meV per GPa, though a soft crystal's error per GPa can be many times that."}, "notes": ["The remaining notes are on the crystal's structure and ground state.", "The gap in r²SCAN+rVV10 is typically 20 to 30% too narrow, by our tests."], "caution": "The crystal's structure or ground state is in some doubt; see the notes after the results.", "values": {"gap_slope_with_pressure_meV_per_GPa": -66.7, "gap_slope_with_log_volume_eV": 1.64, "least_direct_gap_slope_with_log_volume_eV": 1.33, "hydrostatic_bulk_modulus_GPa": 24.6}, "structure": {"cell": {"a": 5.603, "b": 5.899, "c": 5.853, "alpha": 102.33, "beta": 92.82, "gamma": 108.13}, "sites": [["Sr", "1a", 0, 0, 0], ["As", "1a", 0.427, 0.8436, 0.4466], ["As", "1a", 0.7703, 0.42, 0.2959], ["S", "1a", 0.0127, 0.8449, 0.4764], ["S", "1a", 0.3704, 0.435, 0.3946], ["S", "1a", 0.4677, 0.8957, 0.0878], ["S", "1a", 0.8062, 0.4319, 0.9321]], "relaxed_in": "r²SCAN+rVV10", "starting_structure": "a calculated one from the Materials Project"}, "ground_state": {"method": "r²SCAN+rVV10", "program": "dft", "energy_above_hull_meV_per_atom": 63, "band_gap_eV": 1.54, "magnetic_order": "none"}, "notes_on_the_results": {"notes": ["With 2% less and more volume (steps of 0.02 in ln V), and the shape and atoms relaxed, the pressure changes by +0.52 and −0.47 GPa, which is a bulk modulus of 24.6 GPa. Each 1% of volume changes a by 0.25%, b by 0.29% and c by 0.47%, and the angles too.", "The r²SCAN+rVV10 gap changes by −33 meV when squeezed and by +33 meV when stretched, so dE/d ln V is 1.64 eV and dE/dP is −66.7 meV per GPa.", "The least direct gap changes by −27 meV when squeezed and by +27 meV when stretched, so its dE/d ln V is 1.33 eV and its dE/dP is −54.3 meV per GPa.", "The remaining notes are on the crystal's structure and ground state.", "The crystal's relaxation moved far from the starting structure."]}, "run_times": {"this_property": ["r²SCAN+rVV10 relaxation in a fixed cell, 11 runs (7 atoms, 240 k-points): from 15 s (3 steps) to 65 s (7 steps) on 16 vCPUs, summing to 6.7 min.", "r²SCAN+rVV10 single point with band energies, 3 runs (7 atoms, bands at 111 k-points): from 9 s to 10 s (both of those: 48 k-points) on 16 vCPUs, summing to 29 s.", "Together these used 1.9 vCPU-hours."]}}